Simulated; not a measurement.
{"material": "amorphous Zr₀.₉Zn₀.₁O₁.₉ on GaN", "family": "amorphous insulators on GaN and silicon carbide", "design": {"channel": "GaN", "host": "Zr", "guest": "Zn", "share": 0.1, "nitrogen": 0}, "what": "one periodic stack of amorphous Zr₀.₉Zn₀.₁O₁.₉ and GaN(0001), with two interfaces", "formula": "Ga120Zn4Zr33H18N120O79", "method": "Quenched from the melt with the learned potential PET-MAD, and partly relaxed in r²SCAN with the channel's inner planes held. The barriers use this stack's line-up, HSE06 edges for the channel, and dielectric-dependent PBE0 edges for the vibrating glass. The channel is two mirrored halves, whose backs are capped with hydrogen and face each other across a gap.", "check_against_measurements": {"summary": "Barriers for holes were compared with 18 photoemission values from three groups, mostly of simple oxides on GaN. A change of insulator within one group's values was 0.63 eV off, against 1.03 eV for predicting no change, but among the metal oxides alone it was hardly better than predicting no change. Barriers for electrons failed the same check (1.6 eV off, no better than no change), and oxynitrides, the interface's own dipole and the other properties are unchecked.", "properties": {"barrier for holes": {"bar": "missed, with an error in a change of 0.63 eV, where 0.5 was allowed and predicting no change gives 1.03", "least_change_taken_as_resolved": "0.65 eV"}}, "failed": {"barrier for electrons": "an error in a change of 1.63 eV, against a bar of 0.50 and 1.60 for predicting no change"}}, "known_limit": "Against 12 measured cases on GaN and SiC, ten of this method's conduction edges were within about 0.8 eV, as often high as low. MgO's was about 3 eV too low, and that of an oxide of Al and Ti 1.5 eV too high. So a change in the barrier for electrons between insulators was no better than predicting none.", "caveats": ["By our own rule, a cell is partly crystallised if its cations' strongest Bragg peak is over half a perfect crystal's. Glassy ones have 0.15 to 0.4 of it, and some lie between.", "The hybrid's gaps of these glasses can miss those of real films by about 2 eV either way. Silica's is 9.9 eV against a measured 8.9 (Afanas'ev and Stesmans, 2000), and MgO's barriers on GaN are 2.3 eV for holes and 0.1 for electrons, against a measured 1.2 and 2.8 (Supardan and colleagues, 2019)."], "against_photoemission": "This very pair wasn't compared. In the check's ZrO₂ on GaN, the insulator's conduction edge over the channel's valence edge is 0.32 eV below one group's measured value, and the barrier for holes is 0.75 eV above one group's measured value. This design may miss by another amount.", "quench_ps": 13.8, "partly_crystallised": false, "strongest_bragg_peak_of_the_cations": 0.225, "barriers_ev": {"electrons": 1.33, "holes": 1.054}, "r2scan_gap_at_one_k_point_ev": 2.417, "largest_force_left_ev_angstrom": 0.129, "structure_from_learned_potential": {"lattice_angstrom": [[9.567, 5.524, 0.0], [-9.567, 5.524, 0.0], [0.0, 0.0, 44.732]], "sites_fractional": [["Ga", 0.9983, 0.4955, 0.6247], ["Ga", 0.1609, 0.8256, 0.6255], ["Ga", 0.9962, 0.9936, 0.6274], ["Ga", 0.1646, 0.3265, 0.6268], ["Ga", 0.3328, 0.6635, 0.6265], ["Ga", 0.3291, 0.1589, 0.6289], ["Ga", 0.496, 0.4937, 0.6291], ["Ga", 0.6657, 0.8299, 0.6263], ["Ga", 0.4974, 0.9967, 0.6275], ["Ga", 0.666, 0.327, 0.6245], ["Ga", 0.8263, 0.6562, 0.6278], ["Ga", 0.8334, 0.1638, 0.6267], ["N", 0.1668, 0.663, 0.6118], ["N", 0.33, 0.9946, 0.6132], ["N", 0.1642, 0.1597, 0.6132], ["N", 0.3318, 0.4949, 0.6133], ["N", 0.4988, 0.8314, 0.6131], ["N", 0.495, 0.3259, 0.6136], ["N", 0.6625, 0.6602, 0.6134], ["N", 0.8327, 0.9966, 0.6127], ["N", 0.6639, 0.1592, 0.612], ["N", 0.8314, 0.4952, 0.6116], ["N", 0.9926, 0.8255, 0.6134], ["N", 0.0, 0.329, 0.6123], ["Ga", 0.1672, 0.6665, 0.5686], ["Ga", 0.3335, 1.0, 0.5694], ["Ga", 0.1666, 0.1657, 0.5695], ["Ga", 0.3336, 0.4993, 0.5695], ["Ga", 0.4999, 0.8335, 0.5693], ["Ga", 0.4986, 0.3324, 0.5697], ["Ga", 0.666, 0.6653, 0.5696], ["Ga", 0.8335, 0.9998, 0.5692], ["Ga", 0.6663, 0.1653, 0.5688], ["Ga", 0.8332, 0.5, 0.5685], ["Ga", 0.9985, 0.8323, 0.5694], ["Ga", 0.0001, 0.3325, 0.5689], ["N", 0.0, 0.5, 0.5549], ["N", 0.1667, 0.8333, 0.5549], ["N", 0.0, 0.0, 0.5549], ["N", 0.1667, 0.3333, 0.5549], ["N", 0.3333, 0.6667, 0.5549], ["N", 0.3333, 0.1667, 0.5549], ["N", 0.5, 0.5, 0.5549], ["N", 0.6667, 0.8333, 0.5549], ["N", 0.5, 0.0, 0.5549], ["N", 0.6667, 0.3333, 0.5549], ["N", 0.8333, 0.6667, 0.5549], ["N", 0.8333, 0.1667, 0.5549], ["Ga", 0.0, 0.5, 0.5111], ["Ga", 0.1667, 0.8333, 0.5111], ["Ga", 0.0, 0.0, 0.5111], ["Ga", 0.1667, 0.3333, 0.5111], ["Ga", 0.3333, 0.6667, 0.5111], ["Ga", 0.3333, 0.1667, 0.5111], ["Ga", 0.5, 0.5, 0.5111], ["Ga", 0.6667, 0.8333, 0.5111], ["Ga", 0.5, 0.0, 0.5111], ["Ga", 0.6667, 0.3333, 0.5111], ["Ga", 0.8333, 0.6667, 0.5111], ["Ga", 0.8333, 0.1667, 0.5111], ["N", 0.1667, 0.6667, 0.4968], ["N", 0.3333, 1.0, 0.4968], ["N", 0.1667, 0.1667, 0.4968], ["N", 0.3333, 0.5, 0.4968], ["N", 0.5, 0.8333, 0.4968], ["N", 0.5, 0.3333, 0.4968], ["N", 0.6667, 0.6667, 0.4968], ["N", 0.8333, 1.0, 0.4968], ["N", 0.6667, 0.1667, 0.4968], ["N", 0.8333, 0.5, 0.4968], ["N", 0.0, 0.8333, 0.4968], ["N", 1.0, 0.3333, 0.4968], ["Ga", 0.1667, 0.6667, 0.4531], ["Ga", 0.3333, 1.0, 0.4531], ["Ga", 0.1667, 0.1667, 0.4531], ["Ga", 0.3333, 0.5, 0.4531], ["Ga", 0.5, 0.8333, 0.4531], ["Ga", 0.5, 0.3333, 0.4531], ["Ga", 0.6667, 0.6667, 0.4531], ["Ga", 0.8333, 1.0, 0.4531], ["Ga", 0.6667, 0.1667, 0.4531], ["Ga", 0.8333, 0.5, 0.4531], ["Ga", 0.0, 0.8333, 0.4531], ["Ga", 1.0, 0.3333, 0.4531], ["N", 0.0, 0.5, 0.4387], ["N", 0.1667, 0.8333, 0.4387], ["N", 0.0, 0.0, 0.4387], ["N", 0.1667, 0.3333, 0.4387], ["N", 0.3333, 0.6667, 0.4387], ["N", 0.3333, 0.1667, 0.4387], ["N", 0.5, 0.5, 0.4387], ["N", 0.6667, 0.8333, 0.4387], ["N", 0.5, 0.0, 0.4387], ["N", 0.6667, 0.3333, 0.4387], ["N", 0.8333, 0.6667, 0.4387], ["N", 0.8333, 0.1667, 0.4387], ["Ga", 0.0, 0.5, 0.395], ["Ga", 0.1667, 0.8333, 0.395], ["Ga", 0.0, 0.0, 0.395], ["Ga", 0.1667, 0.3333, 0.395], ["Ga", 0.3333, 0.6667, 0.395], ["Ga", 0.3333, 0.1667, 0.395], ["Ga", 0.5, 0.5, 0.395], ["Ga", 0.6667, 0.8333, 0.395], ["Ga", 0.5, 0.0, 0.395], ["Ga", 0.6667, 0.3333, 0.395], ["Ga", 0.8333, 0.6667, 0.395], ["Ga", 0.8333, 0.1667, 0.395], ["N", 0.1667, 0.6667, 0.3807], ["N", 0.3333, 1.0, 0.3807], ["N", 0.1667, 0.1667, 0.3807], ["N", 0.3333, 0.5, 0.3807], ["N", 0.5, 0.8333, 0.3807], ["N", 0.5, 0.3333, 0.3807], ["N", 0.6667, 0.6667, 0.3807], ["N", 0.8333, 1.0, 0.3807], ["N", 0.6667, 0.1667, 0.3807], ["N", 0.8333, 0.5, 0.3807], ["N", 0.0, 0.8333, 0.3807], ["N", 1.0, 0.3333, 0.3807], ["H", 0.3333, 1.0, 0.3579], ["H", 0.1667, 0.1667, 0.3579], ["H", 0.3333, 0.5, 0.3579], ["H", 0.5, 0.8333, 0.3579], ["H", 0.6667, 0.6667, 0.3579], ["H", 0.6667, 0.1667, 0.3579], ["H", 0.8333, 0.5, 0.3579], ["H", 0.0, 0.8333, 0.3579], ["H", 1.0, 0.3333, 0.3579], ["Ga", 0.0008, 0.5058, 0.0006], ["Ga", 0.1746, 0.8408, 0.9984], ["Ga", 0.0077, 0.0021, 0.0012], ["Ga", 0.1752, 0.3382, 0.0008], ["Ga", 0.3386, 0.6707, 0.0015], ["Ga", 0.3408, 0.1726, 0.9995], ["Ga", 0.5057, 0.5066, 0.002], ["Ga", 0.6739, 0.8381, 0.0013], ["Ga", 0.5099, 0.005, 0.9983], ["Ga", 0.6708, 0.3384, 0.0001], ["Ga", 0.8343, 0.668, 0.0022], ["Ga", 0.8409, 0.173, 0.9999], ["N", 0.1701, 0.6719, 0.0134], ["N", 0.3427, 0.0063, 0.0134], ["N", 0.173, 0.1701, 0.0144], ["N", 0.3379, 0.5044, 0.0155], ["N", 0.507, 0.8393, 0.0147], ["N", 0.5038, 0.3379, 0.0145], ["N", 0.6702, 0.6713, 0.0161], ["N", 0.8412, 0.0062, 0.0141], ["N", 0.6727, 0.1716, 0.0137], ["N", 0.8358, 0.5027, 0.0156], ["N", 0.006, 0.8338, 0.0147], ["N", 0.0068, 0.3401, 0.0141], ["Ga", 0.1669, 0.6677, 0.0576], ["Ga", 0.3349, 0.0008, 0.0573], ["Ga", 0.1679, 0.1672, 0.0581], ["Ga", 0.3338, 0.5005, 0.0586], ["Ga", 0.5012, 0.8347, 0.0581], ["Ga", 0.5004, 0.3335, 0.0581], ["Ga", 0.667, 0.6672, 0.059], ["Ga", 0.8344, 0.001, 0.058], ["Ga", 0.6671, 0.167, 0.0576], ["Ga", 0.8335, 0.4999, 0.0586], ["Ga", 0.0014, 0.8332, 0.0581], ["Ga", 0.0008, 0.3342, 0.0578], ["N", 0.0, 0.5, 0.0724], ["N", 0.1667, 0.8333, 0.0724], ["N", 0.0, 0.0, 0.0724], ["N", 0.1667, 0.3333, 0.0724], ["N", 0.3333, 0.6667, 0.0724], ["N", 0.3333, 0.1667, 0.0724], ["N", 0.5, 0.5, 0.0724], ["N", 0.6667, 0.8333, 0.0724], ["N", 0.5, 0.0, 0.0724], ["N", 0.6667, 0.3333, 0.0724], ["N", 0.8333, 0.6667, 0.0724], ["N", 0.8333, 0.1667, 0.0724], ["Ga", 0.0, 0.5, 0.1161], ["Ga", 0.1667, 0.8333, 0.1161], ["Ga", 0.0, 0.0, 0.1161], ["Ga", 0.1667, 0.3333, 0.1161], ["Ga", 0.3333, 0.6667, 0.1161], ["Ga", 0.3333, 0.1667, 0.1161], ["Ga", 0.5, 0.5, 0.1161], ["Ga", 0.6667, 0.8333, 0.1161], ["Ga", 0.5, 0.0, 0.1161], ["Ga", 0.6667, 0.3333, 0.1161], ["Ga", 0.8333, 0.6667, 0.1161], ["Ga", 0.8333, 0.1667, 0.1161], ["N", 0.1667, 0.6667, 0.1304], ["N", 0.3333, 1.0, 0.1304], ["N", 0.1667, 0.1667, 0.1304], ["N", 0.3333, 0.5, 0.1304], ["N", 0.5, 0.8333, 0.1304], ["N", 0.5, 0.3333, 0.1304], ["N", 0.6667, 0.6667, 0.1304], ["N", 0.8333, 1.0, 0.1304], ["N", 0.6667, 0.1667, 0.1304], ["N", 0.8333, 0.5, 0.1304], ["N", 0.0, 0.8333, 0.1304], ["N", 1.0, 0.3333, 0.1304], ["Ga", 0.1667, 0.6667, 0.1742], ["Ga", 0.3333, 1.0, 0.1742], ["Ga", 0.1667, 0.1667, 0.1742], ["Ga", 0.3333, 0.5, 0.1742], ["Ga", 0.5, 0.8333, 0.1742], ["Ga", 0.5, 0.3333, 0.1742], ["Ga", 0.6667, 0.6667, 0.1742], ["Ga", 0.8333, 1.0, 0.1742], ["Ga", 0.6667, 0.1667, 0.1742], ["Ga", 0.8333, 0.5, 0.1742], ["Ga", 0.0, 0.8333, 0.1742], ["Ga", 1.0, 0.3333, 0.1742], ["N", 0.0, 0.5, 0.1885], ["N", 0.1667, 0.8333, 0.1885], ["N", 0.0, 0.0, 0.1885], ["N", 0.1667, 0.3333, 0.1885], ["N", 0.3333, 0.6667, 0.1885], ["N", 0.3333, 0.1667, 0.1885], ["N", 0.5, 0.5, 0.1885], ["N", 0.6667, 0.8333, 0.1885], ["N", 0.5, 0.0, 0.1885], ["N", 0.6667, 0.3333, 0.1885], ["N", 0.8333, 0.6667, 0.1885], ["N", 0.8333, 0.1667, 0.1885], ["Ga", 0.0, 0.5, 0.2322], ["Ga", 0.1667, 0.8333, 0.2322], ["Ga", 0.0, 0.0, 0.2322], ["Ga", 0.1667, 0.3333, 0.2322], ["Ga", 0.3333, 0.6667, 0.2322], ["Ga", 0.3333, 0.1667, 0.2322], ["Ga", 0.5, 0.5, 0.2322], ["Ga", 0.6667, 0.8333, 0.2322], ["Ga", 0.5, 0.0, 0.2322], ["Ga", 0.6667, 0.3333, 0.2322], ["Ga", 0.8333, 0.6667, 0.2322], ["Ga", 0.8333, 0.1667, 0.2322], ["N", 0.1667, 0.6667, 0.2466], ["N", 0.3333, 1.0, 0.2466], ["N", 0.1667, 0.1667, 0.2466], ["N", 0.3333, 0.5, 0.2466], ["N", 0.5, 0.8333, 0.2466], ["N", 0.5, 0.3333, 0.2466], ["N", 0.6667, 0.6667, 0.2466], ["N", 0.8333, 1.0, 0.2466], ["N", 0.6667, 0.1667, 0.2466], ["N", 0.8333, 0.5, 0.2466], ["N", 0.0, 0.8333, 0.2466], ["N", 1.0, 0.3333, 0.2466], ["H", 0.3333, 1.0, 0.2694], ["H", 0.1667, 0.1667, 0.2694], ["H", 0.3333, 0.5, 0.2694], ["H", 0.5, 0.8333, 0.2694], ["H", 0.6667, 0.6667, 0.2694], ["H", 0.6667, 0.1667, 0.2694], ["H", 0.8333, 0.5, 0.2694], ["H", 0.0, 0.8333, 0.2694], ["H", 1.0, 0.3333, 0.2694], ["O", 0.822, 0.1665, 0.6673], ["O", 0.6718, 0.3158, 0.6657], ["O", 0.9394, 0.7127, 0.9157], ["Zr", 0.5193, 0.7827, 0.8093], ["O", 0.7783, 0.2663, 0.8506], ["O", 0.6902, 0.8286, 0.9601], ["O", 0.5634, 0.9375, 0.8463], ["O", 0.9956, 0.2381, 0.9017], ["Zr", 0.7088, 0.8527, 0.869], ["O", 0.5673, 0.2405, 0.7171], ["Zr", 0.0311, 0.7467, 0.8756], ["O", 0.8561, 0.1915, 0.9584], ["Zr", 0.4018, 0.957, 0.8659], ["O", 0.1823, 0.3491, 0.9597], ["Zr", 0.2898, 0.9447, 0.6946], ["O", 0.9767, 0.4975, 0.9585], ["Zr", 0.5106, 0.6899, 0.9346], ["O", 0.4273, 0.7786, 0.9044], ["O", 0.4456, 0.1617, 0.8507], ["Zr", 0.8402, 0.4878, 0.8195], ["O", 0.339, 0.6581, 0.6678], ["O", 0.8799, 0.8058, 0.8615], ["O", 0.2273, 0.7305, 0.8628], ["O", 0.6656, 0.9748, 0.7123], ["O", 0.1445, 0.8109, 0.6669], ["O", 0.0216, 0.9777, 0.9606], ["Zr", 0.6284, 0.2971, 0.8719], ["O", 0.805, 0.5024, 0.7215], ["O", 0.166, 0.4706, 0.772], ["O", 0.1962, 0.0222, 0.7228], ["O", 0.7366, 0.9928, 0.9015], ["O", 0.1308, 0.7611, 0.7212], ["Zr", 0.2339, 0.6664, 0.7458], ["Zr", 0.3268, 0.6041, 0.8735], ["Zr", 0.7169, 0.6636, 0.7563], ["O", 0.8152, 0.3246, 0.9101], ["O", 0.3098, 0.6081, 0.8253], ["O", 0.1275, 0.5121, 0.9034], ["Zr", 0.3281, 0.139, 0.8108], ["O", 0.2959, 0.1243, 0.6704], ["Zr", 0.8231, 0.9122, 0.7005], ["O", 0.1019, 0.7092, 0.7747], ["O", 0.6661, 0.8288, 0.6674], ["O", 0.2774, 0.2147, 0.9032], ["Zr", 0.6759, 0.1585, 0.6928], ["Zr", 0.6609, 0.3279, 0.7589], ["O", 0.7741, 0.3021, 0.7938], ["Zr", 0.1099, 0.1734, 0.877], ["O", 0.1291, 0.0595, 0.8438], ["Zr", 0.0191, 0.3034, 0.7441], ["O", 0.8128, 0.6159, 0.669], ["O", 0.7602, 0.5227, 0.7805], ["Zr", 0.1492, 0.1567, 0.696], ["Zn", 0.3836, 0.448, 0.7378], ["O", 0.9132, 0.5351, 0.8733], ["O", 0.0343, 0.4849, 0.8277], ["Zr", 0.1964, 0.7161, 0.8152], ["Zr", 0.4368, 0.3691, 0.9288], ["Zr", 0.8161, 0.4987, 0.9324], ["Zr", 0.9658, 0.9006, 0.8212], ["O", 0.4827, 0.212, 0.7812], ["Zr", 0.97, 0.6174, 0.6947], ["O", 0.1483, 0.9951, 0.7886], ["Zr", 0.9814, 0.3832, 0.8715], ["Zr", 0.0402, 0.3666, 0.9378], ["O", 0.0718, 0.4921, 0.7206], ["O", 0.6857, 0.7333, 0.9071], ["O", 0.5604, 0.4619, 0.7385], ["O", 0.9027, 0.799, 0.7234], ["O", 0.5348, 0.0025, 0.9568], ["O", 0.8137, 0.6573, 0.9614], ["O", 0.5332, 0.6944, 0.8528], ["O", 0.4037, 0.5166, 0.9072], ["O", 0.3695, 0.6074, 0.7267], ["Zn", 0.1715, 0.4873, 0.6831], ["O", 0.794, 0.2352, 0.7357], ["O", 0.0196, 0.9938, 0.905], ["O", 0.5458, 0.1048, 0.8969], ["O", 0.358, 0.688, 0.9608], ["O", 0.503, 0.4768, 0.6701], ["O", 0.0133, 0.5075, 0.6655], ["O", 0.9851, 0.2219, 0.8424], ["O", 0.4881, 0.0038, 0.6702], ["O", 0.6502, 0.7416, 0.7219], ["O", 0.6686, 0.4373, 0.8401], ["O", 0.9687, 0.2177, 0.7857], ["Zr", 0.496, 0.7681, 0.6992], ["O", 0.205, 0.3958, 0.8616], ["Zr", 0.1588, 0.3768, 0.813], ["Zr", 0.8554, 0.8288, 0.9342], ["O", 0.3433, 0.1886, 0.9573], ["O", 0.2114, 0.8767, 0.9573], ["O", 0.5966, 0.6898, 0.7851], ["O", 0.8108, 0.9528, 0.829], ["O", 0.6716, 0.3593, 0.9597], ["Zr", 0.6287, 0.4363, 0.6936], ["Zn", 0.3503, 0.8422, 0.9391], ["Zn", 0.6953, 0.0409, 0.7514], ["O", 0.988, 0.9951, 0.6695], ["O", 0.2285, 0.9207, 0.8959], ["O", 0.0058, 0.7226, 0.8278], ["O", 0.6139, 0.414, 0.9066], ["O", 0.6514, 0.9878, 0.7896], ["O", 0.4998, 0.5204, 0.9605], ["Zr", 0.191, 0.0235, 0.9305], ["O", 0.1648, 0.3174, 0.6686], ["O", 0.3607, 0.7685, 0.7827], ["O", 0.3058, 0.9289, 0.8245], ["O", 0.3826, 0.8484, 0.7195], ["Zr", 0.0671, 0.8614, 0.7538], ["Zr", 0.6949, 0.1123, 0.9262], ["Zr", 0.8011, 0.1449, 0.8165], ["O", 0.8901, 0.8119, 0.7801], ["O", 0.2011, 0.3032, 0.7294], ["O", 0.9587, 0.0989, 0.7212], ["O", 0.2798, 0.2952, 0.8075]]}, "structure_after_r2scan": {"lattice_angstrom": [[9.567, 5.524, 0.0], [-9.567, 5.524, 0.0], [0.0, 0.0, 44.732]], "sites_fractional": [["Ga", 0.9974, 0.4971, 0.6248], ["Ga", 0.1608, 0.8269, 0.6256], ["Ga", 0.9954, 0.995, 0.6275], ["Ga", 0.1641, 0.328, 0.6269], ["Ga", 0.3323, 0.6647, 0.6264], ["Ga", 0.3281, 0.1601, 0.6289], ["Ga", 0.4957, 0.4949, 0.6289], ["Ga", 0.6649, 0.8309, 0.6264], ["Ga", 0.4967, 0.9981, 0.6277], ["Ga", 0.665, 0.3282, 0.6246], ["Ga", 0.8259, 0.6574, 0.6277], ["Ga", 0.8324, 0.165, 0.6267], ["N", 0.1664, 0.6643, 0.6117], ["N", 0.3296, 0.9959, 0.6132], ["N", 0.1634, 0.1609, 0.6133], ["N", 0.3314, 0.4961, 0.6132], ["N", 0.4984, 0.8328, 0.6131], ["N", 0.4943, 0.327, 0.6135], ["N", 0.6622, 0.6616, 0.6133], ["N", 0.8319, 0.9977, 0.6127], ["N", 0.6631, 0.1605, 0.612], ["N", 0.8305, 0.4962, 0.6115], ["N", 0.9925, 0.8271, 0.6134], ["N", 0.9993, 0.3304, 0.6124], ["Ga", 0.1672, 0.6666, 0.5687], ["Ga", 0.3335, 0.0002, 0.5695], ["Ga", 0.1665, 0.1659, 0.5696], ["Ga", 0.3335, 0.4994, 0.5696], ["Ga", 0.4999, 0.8338, 0.5694], ["Ga", 0.4985, 0.3325, 0.5697], ["Ga", 0.666, 0.6656, 0.5697], ["Ga", 0.8334, 0.9999, 0.5693], ["Ga", 0.6661, 0.1654, 0.5689], ["Ga", 0.8331, 0.5001, 0.5685], ["Ga", 0.9984, 0.8325, 0.5695], ["Ga", 0.0001, 0.3327, 0.569], ["N", 0.0, 0.5, 0.5549], ["N", 0.1667, 0.8333, 0.5549], ["N", 0.0, 0.0, 0.5549], ["N", 0.1667, 0.3333, 0.5549], ["N", 0.3333, 0.6667, 0.5549], ["N", 0.3333, 0.1667, 0.5549], ["N", 0.5, 0.5, 0.5549], ["N", 0.6667, 0.8333, 0.5549], ["N", 0.5, 0.0, 0.5549], ["N", 0.6667, 0.3333, 0.5549], ["N", 0.8333, 0.6667, 0.5549], ["N", 0.8333, 0.1667, 0.5549], ["Ga", 0.0, 0.5, 0.5111], ["Ga", 0.1667, 0.8333, 0.5111], ["Ga", 0.0, 0.0, 0.5111], ["Ga", 0.1667, 0.3333, 0.5111], ["Ga", 0.3333, 0.6667, 0.5111], ["Ga", 0.3333, 0.1667, 0.5111], ["Ga", 0.5, 0.5, 0.5111], ["Ga", 0.6667, 0.8333, 0.5111], ["Ga", 0.5, 0.0, 0.5111], ["Ga", 0.6667, 0.3333, 0.5111], ["Ga", 0.8333, 0.6667, 0.5111], ["Ga", 0.8333, 0.1667, 0.5111], ["N", 0.1667, 0.6667, 0.4968], ["N", 0.3333, 1.0, 0.4968], ["N", 0.1667, 0.1667, 0.4968], ["N", 0.3333, 0.5, 0.4968], ["N", 0.5, 0.8333, 0.4968], ["N", 0.5, 0.3333, 0.4968], ["N", 0.6667, 0.6667, 0.4968], ["N", 0.8333, 1.0, 0.4968], ["N", 0.6667, 0.1667, 0.4968], ["N", 0.8333, 0.5, 0.4968], ["N", 0.0, 0.8333, 0.4968], ["N", 1.0, 0.3333, 0.4968], ["Ga", 0.1667, 0.6667, 0.4531], ["Ga", 0.3333, 1.0, 0.4531], ["Ga", 0.1667, 0.1667, 0.4531], ["Ga", 0.3333, 0.5, 0.4531], ["Ga", 0.5, 0.8333, 0.4531], ["Ga", 0.5, 0.3333, 0.4531], ["Ga", 0.6667, 0.6667, 0.4531], ["Ga", 0.8333, 1.0, 0.4531], ["Ga", 0.6667, 0.1667, 0.4531], ["Ga", 0.8333, 0.5, 0.4531], ["Ga", 0.0, 0.8333, 0.4531], ["Ga", 1.0, 0.3333, 0.4531], ["N", 0.0, 0.5, 0.4387], ["N", 0.1667, 0.8333, 0.4387], ["N", 0.0, 0.0, 0.4387], ["N", 0.1667, 0.3333, 0.4387], ["N", 0.3333, 0.6667, 0.4387], ["N", 0.3333, 0.1667, 0.4387], ["N", 0.5, 0.5, 0.4387], ["N", 0.6667, 0.8333, 0.4387], ["N", 0.5, 0.0, 0.4387], ["N", 0.6667, 0.3333, 0.4387], ["N", 0.8333, 0.6667, 0.4387], ["N", 0.8333, 0.1667, 0.4387], ["Ga", 0.0, 0.5, 0.395], ["Ga", 0.1667, 0.8333, 0.395], ["Ga", 0.0, 0.0, 0.395], ["Ga", 0.1667, 0.3333, 0.395], ["Ga", 0.3333, 0.6667, 0.395], ["Ga", 0.3333, 0.1667, 0.395], ["Ga", 0.5, 0.5, 0.395], ["Ga", 0.6667, 0.8333, 0.395], ["Ga", 0.5, 0.0, 0.395], ["Ga", 0.6667, 0.3333, 0.395], ["Ga", 0.8333, 0.6667, 0.395], ["Ga", 0.8333, 0.1667, 0.395], ["N", 0.1667, 0.6667, 0.3807], ["N", 0.3333, 1.0, 0.3807], ["N", 0.1667, 0.1667, 0.3807], ["N", 0.3333, 0.5, 0.3807], ["N", 0.5, 0.8333, 0.3807], ["N", 0.5, 0.3333, 0.3807], ["N", 0.6667, 0.6667, 0.3807], ["N", 0.8333, 1.0, 0.3807], ["N", 0.6667, 0.1667, 0.3807], ["N", 0.8333, 0.5, 0.3807], ["N", 0.0, 0.8333, 0.3807], ["N", 1.0, 0.3333, 0.3807], ["H", 0.3333, 1.0, 0.3579], ["H", 0.1667, 0.1667, 0.3579], ["H", 0.3333, 0.5, 0.3579], ["H", 0.5, 0.8333, 0.3579], ["H", 0.6667, 0.6667, 0.3579], ["H", 0.6667, 0.1667, 0.3579], ["H", 0.8333, 0.5, 0.3579], ["H", 0.0, 0.8333, 0.3579], ["H", 1.0, 0.3333, 0.3579], ["Ga", 0.9983, 0.5055, 0.0005], ["Ga", 0.1722, 0.8411, 0.9984], ["Ga", 0.0049, 0.0017, 0.0011], ["Ga", 0.1724, 0.3382, 0.0002], ["Ga", 0.336, 0.6706, 0.0017], ["Ga", 0.3385, 0.1728, 0.999], ["Ga", 0.5035, 0.5068, 0.0015], ["Ga", 0.6712, 0.8377, 0.0013], ["Ga", 0.5076, 0.0046, 0.9982], ["Ga", 0.6682, 0.3374, 0.0007], ["Ga", 0.8323, 0.668, 0.0025], ["Ga", 0.8381, 0.1727, 0.9994], ["N", 0.1676, 0.6721, 0.0135], ["N", 0.3409, 0.0068, 0.0132], ["N", 0.1708, 0.1702, 0.0141], ["N", 0.3356, 0.5039, 0.0153], ["N", 0.5049, 0.8391, 0.0147], ["N", 0.5013, 0.338, 0.0144], ["N", 0.6679, 0.671, 0.0161], ["N", 0.8389, 0.0061, 0.014], ["N", 0.6706, 0.1706, 0.0139], ["N", 0.8338, 0.5025, 0.0157], ["N", 0.0042, 0.8342, 0.0148], ["N", 0.0044, 0.3397, 0.0139], ["Ga", 0.1664, 0.6677, 0.0576], ["Ga", 0.3348, 0.0011, 0.0572], ["Ga", 0.1677, 0.1674, 0.0578], ["Ga", 0.3335, 0.5003, 0.0584], ["Ga", 0.501, 0.8348, 0.0581], ["Ga", 0.4999, 0.3336, 0.058], ["Ga", 0.6665, 0.6671, 0.0589], ["Ga", 0.8342, 0.0011, 0.0579], ["Ga", 0.6669, 0.1667, 0.0576], ["Ga", 0.8333, 0.5, 0.0586], ["Ga", 0.0011, 0.8332, 0.0581], ["Ga", 0.0005, 0.3341, 0.0577], ["N", 0.0, 0.5, 0.0724], ["N", 0.1667, 0.8333, 0.0724], ["N", 0.0, 0.0, 0.0724], ["N", 0.1667, 0.3333, 0.0724], ["N", 0.3333, 0.6667, 0.0724], ["N", 0.3333, 0.1667, 0.0724], ["N", 0.5, 0.5, 0.0724], ["N", 0.6667, 0.8333, 0.0724], ["N", 0.5, 0.0, 0.0724], ["N", 0.6667, 0.3333, 0.0724], ["N", 0.8333, 0.6667, 0.0724], ["N", 0.8333, 0.1667, 0.0724], ["Ga", 0.0, 0.5, 0.1161], ["Ga", 0.1667, 0.8333, 0.1161], ["Ga", 0.0, 0.0, 0.1161], ["Ga", 0.1667, 0.3333, 0.1161], ["Ga", 0.3333, 0.6667, 0.1161], ["Ga", 0.3333, 0.1667, 0.1161], ["Ga", 0.5, 0.5, 0.1161], ["Ga", 0.6667, 0.8333, 0.1161], ["Ga", 0.5, 0.0, 0.1161], ["Ga", 0.6667, 0.3333, 0.1161], ["Ga", 0.8333, 0.6667, 0.1161], ["Ga", 0.8333, 0.1667, 0.1161], ["N", 0.1667, 0.6667, 0.1304], ["N", 0.3333, 1.0, 0.1304], ["N", 0.1667, 0.1667, 0.1304], ["N", 0.3333, 0.5, 0.1304], ["N", 0.5, 0.8333, 0.1304], ["N", 0.5, 0.3333, 0.1304], ["N", 0.6667, 0.6667, 0.1304], ["N", 0.8333, 1.0, 0.1304], ["N", 0.6667, 0.1667, 0.1304], ["N", 0.8333, 0.5, 0.1304], ["N", 0.0, 0.8333, 0.1304], ["N", 1.0, 0.3333, 0.1304], ["Ga", 0.1667, 0.6667, 0.1742], ["Ga", 0.3333, 1.0, 0.1742], ["Ga", 0.1667, 0.1667, 0.1742], ["Ga", 0.3333, 0.5, 0.1742], ["Ga", 0.5, 0.8333, 0.1742], ["Ga", 0.5, 0.3333, 0.1742], ["Ga", 0.6667, 0.6667, 0.1742], ["Ga", 0.8333, 1.0, 0.1742], ["Ga", 0.6667, 0.1667, 0.1742], ["Ga", 0.8333, 0.5, 0.1742], ["Ga", 0.0, 0.8333, 0.1742], ["Ga", 1.0, 0.3333, 0.1742], ["N", 0.0, 0.5, 0.1885], ["N", 0.1667, 0.8333, 0.1885], ["N", 0.0, 0.0, 0.1885], ["N", 0.1667, 0.3333, 0.1885], ["N", 0.3333, 0.6667, 0.1885], ["N", 0.3333, 0.1667, 0.1885], ["N", 0.5, 0.5, 0.1885], ["N", 0.6667, 0.8333, 0.1885], ["N", 0.5, 0.0, 0.1885], ["N", 0.6667, 0.3333, 0.1885], ["N", 0.8333, 0.6667, 0.1885], ["N", 0.8333, 0.1667, 0.1885], ["Ga", 0.0, 0.5, 0.2322], ["Ga", 0.1667, 0.8333, 0.2322], ["Ga", 0.0, 0.0, 0.2322], ["Ga", 0.1667, 0.3333, 0.2322], ["Ga", 0.3333, 0.6667, 0.2322], ["Ga", 0.3333, 0.1667, 0.2322], ["Ga", 0.5, 0.5, 0.2322], ["Ga", 0.6667, 0.8333, 0.2322], ["Ga", 0.5, 0.0, 0.2322], ["Ga", 0.6667, 0.3333, 0.2322], ["Ga", 0.8333, 0.6667, 0.2322], ["Ga", 0.8333, 0.1667, 0.2322], ["N", 0.1667, 0.6667, 0.2466], ["N", 0.3333, 1.0, 0.2466], ["N", 0.1667, 0.1667, 0.2466], ["N", 0.3333, 0.5, 0.2466], ["N", 0.5, 0.8333, 0.2466], ["N", 0.5, 0.3333, 0.2466], ["N", 0.6667, 0.6667, 0.2466], ["N", 0.8333, 1.0, 0.2466], ["N", 0.6667, 0.1667, 0.2466], ["N", 0.8333, 0.5, 0.2466], ["N", 0.0, 0.8333, 0.2466], ["N", 1.0, 0.3333, 0.2466], ["H", 0.3333, 1.0, 0.2694], ["H", 0.1667, 0.1667, 0.2694], ["H", 0.3333, 0.5, 0.2694], ["H", 0.5, 0.8333, 0.2694], ["H", 0.6667, 0.6667, 0.2694], ["H", 0.6667, 0.1667, 0.2694], ["H", 0.8333, 0.5, 0.2694], ["H", 0.0, 0.8333, 0.2694], ["H", 1.0, 0.3333, 0.2694], ["O", 0.8192, 0.168, 0.6672], ["O", 0.6686, 0.3172, 0.6655], ["O", 0.9259, 0.7056, 0.9148], ["Zr", 0.5104, 0.7854, 0.81], ["O", 0.7682, 0.2631, 0.8504], ["O", 0.6845, 0.8273, 0.9601], ["O", 0.5382, 0.9284, 0.8459], ["O", 0.9843, 0.2374, 0.9013], ["Zr", 0.7019, 0.8482, 0.8692], ["O", 0.5634, 0.2419, 0.717], ["Zr", 0.0211, 0.7444, 0.8751], ["O", 0.8494, 0.1914, 0.958], ["Zr", 0.3897, 0.9591, 0.8657], ["O", 0.1761, 0.3494, 0.959], ["Zr", 0.2886, 0.9479, 0.6949], ["O", 0.9703, 0.4961, 0.9587], ["Zr", 0.5031, 0.6913, 0.9346], ["O", 0.4167, 0.7778, 0.9049], ["O", 0.4361, 0.1637, 0.8507], ["Zr", 0.8337, 0.4916, 0.8194], ["O", 0.3377, 0.661, 0.6677], ["O", 0.8692, 0.8038, 0.8611], ["O", 0.2153, 0.7297, 0.8627], ["O", 0.6635, 0.9772, 0.712], ["O", 0.146, 0.8148, 0.6668], ["O", 0.0136, 0.9753, 0.9606], ["Zr", 0.6198, 0.2981, 0.8714], ["O", 0.8037, 0.5011, 0.7209], ["O", 0.163, 0.4736, 0.7715], ["O", 0.1929, 0.0249, 0.7227], ["O", 0.7241, 0.9899, 0.901], ["O", 0.1292, 0.7649, 0.7212], ["Zr", 0.2307, 0.6697, 0.7459], ["Zr", 0.317, 0.6058, 0.8734], ["Zr", 0.7083, 0.6672, 0.7572], ["O", 0.8088, 0.3272, 0.9097], ["O", 0.3022, 0.6095, 0.8252], ["O", 0.1159, 0.5124, 0.9032], ["Zr", 0.3198, 0.1414, 0.8105], ["O", 0.2933, 0.126, 0.6702], ["Zr", 0.8206, 0.9146, 0.7004], ["O", 0.0945, 0.7104, 0.7745], ["O", 0.664, 0.8301, 0.6674], ["O", 0.2653, 0.2143, 0.9029], ["Zr", 0.6749, 0.1621, 0.693], ["Zr", 0.6544, 0.3308, 0.7589], ["O", 0.7692, 0.3069, 0.7934], ["Zr", 0.0977, 0.1723, 0.8766], ["O", 0.1178, 0.0569, 0.8441], ["Zr", 0.016, 0.3065, 0.7436], ["O", 0.8113, 0.6185, 0.6688], ["O", 0.7532, 0.5265, 0.7803], ["Zr", 0.1472, 0.1589, 0.6959], ["Zn", 0.3808, 0.4512, 0.737], ["O", 0.9029, 0.5337, 0.8707], ["O", 0.0268, 0.4857, 0.8267], ["Zr", 0.188, 0.7185, 0.815], ["Zr", 0.4238, 0.3691, 0.9282], ["Zr", 0.8051, 0.4941, 0.9331], ["Zr", 0.9565, 0.9016, 0.8209], ["O", 0.4761, 0.2146, 0.7812], ["Zr", 0.9682, 0.6211, 0.6949], ["O", 0.1396, 0.9989, 0.7882], ["Zr", 0.9716, 0.3826, 0.8708], ["Zr", 0.0326, 0.3667, 0.9373], ["O", 0.0697, 0.4951, 0.7202], ["O", 0.6773, 0.731, 0.9074], ["O", 0.5582, 0.4653, 0.7379], ["O", 0.8995, 0.8001, 0.7227], ["O", 0.5296, 0.0012, 0.9567], ["O", 0.8095, 0.6557, 0.9618], ["O", 0.5245, 0.693, 0.8532], ["O", 0.3938, 0.5186, 0.9073], ["O", 0.3658, 0.6103, 0.7266], ["Zn", 0.1697, 0.4905, 0.683], ["O", 0.7907, 0.2354, 0.7355], ["O", 0.009, 0.9916, 0.9049], ["O", 0.5378, 0.1055, 0.8966], ["O", 0.3515, 0.688, 0.9612], ["O", 0.5022, 0.4789, 0.6697], ["O", 0.0112, 0.5114, 0.6655], ["O", 0.9793, 0.2233, 0.8419], ["O", 0.4869, 0.0054, 0.6702], ["O", 0.6465, 0.7463, 0.7223], ["O", 0.6589, 0.4358, 0.8394], ["O", 0.9647, 0.2226, 0.7853], ["Zr", 0.494, 0.772, 0.6991], ["O", 0.1945, 0.398, 0.8618], ["Zr", 0.154, 0.3824, 0.8129], ["Zr", 0.8478, 0.825, 0.9343], ["O", 0.3359, 0.1895, 0.957], ["O", 0.2043, 0.8773, 0.9573], ["O", 0.5882, 0.692, 0.7855], ["O", 0.7995, 0.9528, 0.8293], ["O", 0.6678, 0.3531, 0.9603], ["Zr", 0.6284, 0.4397, 0.6935], ["Zn", 0.3396, 0.8391, 0.9389], ["Zn", 0.6903, 0.0404, 0.7514], ["O", 0.9856, 0.9979, 0.6694], ["O", 0.2171, 0.9196, 0.8961], ["O", 0.9964, 0.7248, 0.8272], ["O", 0.6029, 0.4103, 0.9072], ["O", 0.6462, 0.9917, 0.7899], ["O", 0.4946, 0.5207, 0.9601], ["Zr", 0.182, 0.0239, 0.9304], ["O", 0.1628, 0.3199, 0.6685], ["O", 0.3534, 0.7721, 0.783], ["O", 0.2911, 0.9301, 0.8246], ["O", 0.3808, 0.8517, 0.7198], ["Zr", 0.0617, 0.8644, 0.7536], ["Zr", 0.6858, 0.1114, 0.9258], ["Zr", 0.7989, 0.1513, 0.8154], ["O", 0.8834, 0.8177, 0.7795], ["O", 0.1981, 0.3052, 0.7292], ["O", 0.9563, 0.1017, 0.7209], ["O", 0.2714, 0.2966, 0.8082]]}, "definitions": "The barrier for holes is the channel's valence edge less the insulator's, and that for electrons is the insulator's conduction edge less the channel's. By our own rule, the glass's valence edge passes over one filled level for every 20 anions, which in oxides usually puts it 0.2 to 0.7 eV under the highest, and with nitrogen can put it further. Its conduction edge passes over up to as many empty levels that are spread over fewer than ten atoms.", "run_times": ["r²SCAN and HSE06 on the channel's crystal (4 atoms): 11 s on 16 vCPUs (Intel Xeon).", "melt, quench and vibrations of the glass with PET-MAD, 6 runs (104 atoms): 1,054 to 2,416 s each on 4 vCPUs (AMD EPYC, Intel Xeon).", "r²SCAN relaxation of the glass in the DFT code, 6 runs (104 atoms): 164 to 324 s each on 16 vCPUs (AMD EPYC, Intel Xeon).", "levels of the glass in the DFT code, once with HSE06 and twice with dielectric-dependent PBE0, 6 runs (104 atoms): 260 to 695 s each on 16 vCPUs (AMD EPYC, Intel Xeon).", "melt and quench of the insulator on the channel with PET-MAD, 10 runs (284 atoms): 1,395 to 2,410 s each on 16 vCPUs (AMD EPYC).", "r²SCAN relaxation of the stack in the DFT code, 10 runs (374 atoms): 320 to 895 s each on 16 vCPUs (AMD EPYC, Intel Xeon)."]}